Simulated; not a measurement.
{"formula": "VMn3Ir4", "space_group": "Pmmm", "property": "Bader charges", "method": {"name": "r²SCAN, with Bader's analysis of the density", "program": "our DFT code", "known_error": "In our tests on over 100 crystals, our DFT code's and VASP's mean charges of an element differed by 0.01 e in the median, and by about 0.3 e at most, in perchlorates, where our DFT code's match a calculation with all the electrons."}, "notes": ["Sites are numbered by element in the order of the structure's list, and are given only where an element's atoms differ by 0.05 e or more.", "A Bader charge is not an oxidation state: in a salt it's usually smaller, and in an alloy it also counts how the atoms share the space.", "Our own script averages the atoms' charges, and gives any maximum of the density on a bond between two like atoms of a non-metal or metalloid to those atoms.", "Electrons between the atoms, as in an electride, count as an atom's unless the density has a maximum there.", "The values leave out spin–orbit coupling.", "The remaining notes are on the crystal's structure and ground state.", "r²SCAN can give a metal moments that are too large, or that the real one lacks, and can choose the wrong order.", "r²SCAN's large moments on Mn made several metals' volumes over 5% too large in our tests."], "structure": {"cell": {"a": 3.548, "b": 3.925, "c": 7.852}, "sites": [["V", "1a", 0, 0, 0], ["Mn", "1c", 0, 0, 0.5], ["Mn", "2r", 0, 0.5, 0.2549], ["Ir", "1f", 0.5, 0.5, 0], ["Ir", "1h", 0.5, 0.5, 0.5], ["Ir", "2s", 0.5, 0, 0.2452]], "relaxed_in": "r²SCAN", "starting_structure": "a calculated one from the Alexandria database"}, "values": {"mean_charges_e": {"V": 1.33, "Mn": 0.85, "Ir": -0.97}, "charges_of_unlike_sites_e": {"Ir1": -1.02, "Ir2": -0.92, "Ir3": -0.97}, "mean_basin_volumes_Å3": {"V": 8.8, "Mn": 9.6, "Ir": 17.9}}, "ground_state": {"method": "r²SCAN", "program": "our DFT code", "energy_above_hull_meV_per_atom": 12, "magnetic_order": "antiferromagnetic"}, "run_times": {"this_property": ["Our DFT code, r²SCAN single point with Bader charges (16 atoms, 392 k-points, spin-polarised): 46 s on 16 vCPUs (AMD EPYC)."]}}